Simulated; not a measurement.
{"formula": "Sr3LaTa3O12", "space_group": "R3m", "property": "piezoelectric response", "method": {"name": "r²SCAN, from the Berry phases and stresses of strained cells, the Born charges and the vibrations at Γ, at 0 K", "program": "dft", "known_error": "In our tests of r²SCAN on three crystals like wurtzite, d₃₃ was 2 to 20% from the measured one, and a soft crystal's coefficients, or those whose electrons' and atoms' parts largely cancel, can be much further off."}, "notes": ["The values leave out spin–orbit coupling.", "The remaining notes are on the crystal's structure and ground state.", "In a wide-gap oxide of Ti, V, Nb, Ta, Mo or W, the gap in r²SCAN is typically 0 to 15% below the measured edge of absorption, by our tests.", "With spin–orbit coupling a gap in r²SCAN is usually too narrow, so it needn't be nearer the real one than the gap without."], "values": {"largest_longitudinal_e_C_per_m2": null, "largest_longitudinal_d_pC_per_N": null, "largest_shear_d_pC_per_N": null, "size_of_hydrostatic_d_pC_per_N": null, "largest_longitudinal_g_mV_m_per_N": null, "largest_thickness_coupling_k2_percent": null, "largest_shear_thickness_coupling_k2_percent": null, "largest_clamped_film_e31f_C_per_m2": null, "largest_harvesting_figure_GPa": null, "e_C_per_m2": null, "d_pC_per_N": null}, "structure": {"cell": {"a": 5.638, "c": 27.169}, "sites": [["Sr", "3a", 0, 0, 0], ["Sr", "3a", 0, 0, 0.1495], ["Sr", "3a", 0, 0, 0.5722], ["La", "3a", 0, 0, 0.4277], ["Ta", "3a", 0, 0, 0.2852], ["Ta", "3a", 0, 0, 0.7091], ["Ta", "3a", 0, 0, 0.8616], ["O", "9b", 0.1628, 0.8372, 0.4951], ["O", "9b", 0.1663, 0.8337, 0.9103], ["O", "9b", 0.1666, 0.8334, 0.3261], ["O", "9b", 0.1693, 0.8307, 0.7418]], "relaxed_in": "r²SCAN", "starting_structure": "a calculated one from the Materials Project"}, "ground_state": {"method": "r²SCAN", "program": "dft", "energy_above_hull_meV_per_atom": 33, "magnetic_order": "none"}, "notes_on_the_results": {"notes": ["No reliable coefficients were found. A vibration at Γ is imaginary, at 168i cm⁻¹, so in r²SCAN the crystal would distort, unless zero-point motion or heat holds it. The response to a strain is given only at a minimum. That vibration's kinetic energy is 100% O. Moving the atoms along the vibration at 168i cm⁻¹ would lower the space group to R3."]}, "run_times": {"this_property": ["r²SCAN DFPT Γ-point phonons, permittivity and Born charges with their ground state (19 atoms, 32 k-points, further k-points of its own for the field's response): 2.3 min on 4 vCPUs (Intel Xeon Platinum 8488C)."]}}